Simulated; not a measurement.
{"formula": "Bi2(SeO3)2(SeO4)", "space_group": "C2/c", "property": "band gap", "method": {"name": "HSE06, without phonons or spin–orbit coupling, but for the values that name the coupling", "program": "dft", "known_error": "In our tests on 56 compounds of Tl, Pb or Bi, HSE06 without spin–orbit coupling missed the measured gap by 0.5 eV on average, and was usually too wide."}, "notes": ["HSE06's band edges were sought on its k-mesh, at points where the ground state's bands lie at or near their edges, and where its own levels pointed to a narrower gap. So a place that symmetry doesn't fix is usually taken from those bands, and is only rough.", "The change that spin–orbit coupling makes to the gap is from HSE06 made self-consistent with it.", "In our tests on 16 gaps under 4 eV, HSE06 with the coupling was 0.2 eV narrower than measured on average, and it can be 1 eV narrower in an ionic crystal.", "Coordinates of k are in the reciprocal axes of the conventional cell."], "caution": "The crystal's structure or ground state is in some doubt; see the notes after the results.", "values": {"band_gap_eV": 4.99, "gap_type": "indirect", "valence_top_at": "near k = (0.32, 0, 0.33)", "conduction_bottom_at": "zone-boundary point k = (1, 0, 0)", "least_direct_gap_eV": 5.11, "least_direct_gap_at": "zone-boundary point k = (1, 0, 0)", "band_gap_with_spin_orbit_eV": 4.51, "least_direct_gap_with_spin_orbit_eV": 4.58}, "structure": {"cell": {"a": 15.994, "b": 7.568, "c": 8.089, "beta": 112.99}, "sites": [["Bi", "8f", 0.18, 0.1536, 0.1505], ["Se", "4e", 0, 0.8911, 0.25], ["Se", "8f", 0.1261, 0.4271, 0.4675], ["O", "8f", 0.0196, 0.2282, 0.9318], ["O", "8f", 0.0927, 0.0121, 0.305], ["O", "8f", 0.1294, 0.3747, 0.2654], ["O", "8f", 0.1914, 0.2711, 0.6112], ["O", "8f", 0.2053, 0.3995, 0.0185]], "relaxed_in": "r²SCAN", "starting_structure": "a measured one from the Crystallography Open Database"}, "ground_state": {"method": "r²SCAN", "program": "dft", "energy_above_hull_meV_per_atom": 0, "band_gap_eV": 4.06, "band_gap_with_spin_orbit_eV": 3.65, "magnetic_order": "none"}, "notes_on_the_results": {"notes": ["The remaining notes are on the crystal's structure and ground state.", "The ground state's band edges weren't searched for again with spin–orbit coupling, so its gap with that may be too wide."]}, "run_times": {"this_property": ["HSE06 single point with band energies, 2 runs (30 atoms, bands at 3 k-points): 30 s (16 k-points) and 51 s (12 k-points) on 16 vCPUs.", "HSE06+SOC single point with band energies (30 atoms, 12 k-points, bands at 3 k-points): 2.4 min on 32 vCPUs (AMD EPYC).", "Together these used 99 vCPU-minutes."]}}